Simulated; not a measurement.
{"formula": "Ti6FeZn5", "space_group": "Immm", "property": "altermagnetism and spin splitting", "method": {"name": "r²SCAN", "program": "dft", "known_error": "Its classing of a given order agreed with a second analysis for all 137 antiferromagnets in our tests, so it is as sure as the calculated order and structure."}, "notes": ["In the calculated order, spins are parallel out to 4.40 Å, and opposed in all of the Fe–Fe pairs at 6.24 Å and in half at 7.60 Å. The real crystal's pattern can be another.", "The remaining notes are on the crystal's structure and ground state.", "r²SCAN puts the magnetic metals Cr, Fe and Co too low in energy beside many of their compounds, so one that has been made can seem unstable, most of all where that element is among its competing phases.", "r²SCAN can give a metal moments that are too large, or that the real one lacks, and can choose the wrong order."], "caution": "The crystal's structure or ground state is in some doubt; see the notes after the results.", "structure": {"cell": {"a": 4.404, "b": 6.24, "c": 13.14}, "sites": [["Ti", "4g", 0, 0.2365, 0], ["Ti", "8l", 0, 0.2587, 0.3396], ["Fe", "2b", 0, 0.5, 0.5], ["Zn", "2c", 0.5, 0.5, 0], ["Zn", "4i", 0, 0, 0.1742], ["Zn", "4j", 0.5, 0, 0.3323]], "relaxed_in": "r²SCAN", "starting_structure": "a calculated one from the Alexandria database"}, "values": {"is_altermagnet": false, "largest_spin_moment_within_a_sphere_μB": 1.94}, "ground_state": {"method": "r²SCAN", "program": "dft", "energy_above_hull_meV_per_atom": 42, "magnetic_order": "antiferromagnetic"}, "notes_on_the_results": {"notes": ["It isn't an altermagnet, since a translation takes one spin's atoms to the other's, which makes the two spins' bands the same at every k-point. None of the orders that were searched is one.", "The remaining notes are on the crystal's structure and ground state.", "In its magnetic order, a distortion shifts atoms by up to 0.03 Å, which is averaged out in the structure that is given."]}}